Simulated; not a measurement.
{"series": "Ions by the loss of I from SnCl₄₋ₙIₙ, in the gas", "what_changes": "the number of Cl ligands that I replaces, n", "about": "These values are gathered from the members' own records, and the series may have further members that aren't given here. A pair of members is compared in the methods that have both. The methods disagree on it if two put it in opposite orders, each by more than any stated margin, and it's otherwise too close to tell if one is within that margin. Signs are counted likewise. A percentage is null where the mean size is within the margin. Agreement between methods doesn't show that they're right.", "quantities": [{"quantity": "the threshold at 0 K of dissociative attachment, with the electron on what is lost, in eV", "methods_and_checks": ["A threshold is the least energy that an electron has to bring for the parts at rest, with no barrier or resonance calculated, and a negative one means that the step gives out energy. Single points in PySCF, in a triple-zeta basis with diffuse functions (quadruple zeta for CCSD(T)), on ωB97X-D3(BJ) structures, with a shared spin–orbit shift and, unless the value is vertical, zero-point energy. A member may never have been made. Each ion has the lowest form that any start reached. Other isomers weren't searched for, and may lie lower. Thresholds of attachment aren't checked against measurements."], "members": [{"member": "e⁻ + SnCl3I → SnCl3 + I⁻", "ωB97M-V": -0.59, "PBE0-D3(BJ)": -0.56, "r²SCAN-D4": -0.67, "B2GP-PLYP-D3(BJ)": -0.46, "CCSD(T)": -0.51}, {"member": "e⁻ + SnCl2I2 → SnCl2I + I⁻", "ωB97M-V": -0.65, "PBE0-D3(BJ)": -0.62, "r²SCAN-D4": -0.74, "B2GP-PLYP-D3(BJ)": -0.53, "CCSD(T)": -0.58}, {"member": "e⁻ + SnClI3 → SnClI2 + I⁻", "ωB97M-V": -0.69, "PBE0-D3(BJ)": -0.67, "r²SCAN-D4": -0.8, "B2GP-PLYP-D3(BJ)": -0.58, "CCSD(T)": -0.64}, {"member": "e⁻ + SnI4 → SnI3 + I⁻", "ωB97M-V": -0.72, "PBE0-D3(BJ)": -0.71, "r²SCAN-D4": -0.85, "B2GP-PLYP-D3(BJ)": -0.62, "CCSD(T)": -0.69}], "agreement": {"margin": 0.05, "all methods": {"on_each_member's_sign": {"agree": 4, "disagree": 0}, "on_each_pair's_order": {"agree": 4, "disagree": 0, "too_close_to_tell": 2}}, "PBE0-D3(BJ) against ωB97M-V": {"on_each_member's_sign": {"agree": 4, "disagree": 0}, "on_each_pair's_order": {"agree": 4, "disagree": 0, "too_close_to_tell": 2}, "mean_difference": 0.0225, "mean_absolute_difference_as_percent_of_the_mean_size": 3.4, "mean_absolute_difference_in_changes_between_members_as_percent_of_their_mean_size": 16.3}, "r²SCAN-D4 against ωB97M-V": {"on_each_member's_sign": {"agree": 4, "disagree": 0}, "on_each_pair's_order": {"agree": 4, "disagree": 0, "too_close_to_tell": 2}, "mean_difference": -0.103, "mean_absolute_difference_as_percent_of_the_mean_size": 15.5, "mean_absolute_difference_in_changes_between_members_as_percent_of_their_mean_size": 39.5}, "B2GP-PLYP-D3(BJ) against ωB97M-V": {"on_each_member's_sign": {"agree": 4, "disagree": 0}, "on_each_pair's_order": {"agree": 4, "disagree": 0, "too_close_to_tell": 2}, "mean_difference": 0.115, "mean_absolute_difference_as_percent_of_the_mean_size": 17.4, "mean_absolute_difference_in_changes_between_members_as_percent_of_their_mean_size": 23.3}, "CCSD(T) against ωB97M-V": {"on_each_member's_sign": {"agree": 4, "disagree": 0}, "on_each_pair's_order": {"agree": 4, "disagree": 0, "too_close_to_tell": 2}, "mean_difference": 0.0575, "mean_absolute_difference_as_percent_of_the_mean_size": 8.7, "mean_absolute_difference_in_changes_between_members_as_percent_of_their_mean_size": 39.5}}}, {"quantity": "the threshold at 0 K of dissociative ionisation, in eV", "methods_and_checks": ["A threshold is the least energy that an electron has to bring for the parts at rest, with no barrier or resonance calculated, and a negative one means that the step gives out energy. Single points in PySCF, in a triple-zeta basis with diffuse functions (quadruple zeta for CCSD(T)), on ωB97X-D3(BJ) structures, with a shared spin–orbit shift and, unless the value is vertical, zero-point energy. A member may never have been made. Each ion has the lowest form that any start reached. Other isomers weren't searched for, and may lie lower. The check that follows covers only the members that are marked as within it. On 16 measured thresholds of dissociative ionisation (of halomethanes, three hydrides and three carbonyls), ωB97M-V is off by a mean of 0.25 eV (2.1%), which passes the limit of 3% that was set beforehand, as do its trends."], "members": [{"member": "e⁻ + SnCl3I → SnCl3⁺ + I + 2 e⁻", "ωB97M-V": 11.01, "PBE0-D3(BJ)": 11.1, "r²SCAN-D4": 11.11, "B2GP-PLYP-D3(BJ)": 11.13, "CCSD(T)": 11.08}, {"member": "e⁻ + SnCl2I2 → SnCl2I⁺ + I + 2 e⁻", "ωB97M-V": 10.58, "PBE0-D3(BJ)": 10.65, "r²SCAN-D4": 10.64, "B2GP-PLYP-D3(BJ)": 10.65, "CCSD(T)": 10.6}, {"member": "e⁻ + SnClI3 → SnClI2⁺ + I + 2 e⁻", "ωB97M-V": 10.23, "PBE0-D3(BJ)": 10.28, "r²SCAN-D4": 10.26, "B2GP-PLYP-D3(BJ)": 10.26, "CCSD(T)": 10.21}, {"member": "e⁻ + SnI4 → SnI3⁺ + I + 2 e⁻", "ωB97M-V": 9.94, "PBE0-D3(BJ)": 9.97, "r²SCAN-D4": 9.93, "B2GP-PLYP-D3(BJ)": 9.93, "CCSD(T)": 9.88}], "agreement": {"margin": 0.05, "all methods": {"on_each_member's_sign": {"agree": 4, "disagree": 0}, "on_each_pair's_order": {"agree": 6, "disagree": 0}}, "PBE0-D3(BJ) against ωB97M-V": {"on_each_member's_sign": {"agree": 4, "disagree": 0}, "on_each_pair's_order": {"agree": 6, "disagree": 0}, "mean_difference": 0.06, "mean_absolute_difference_as_percent_of_the_mean_size": 0.6, "mean_absolute_difference_in_changes_between_members_as_percent_of_their_mean_size": 5.6}, "r²SCAN-D4 against ωB97M-V": {"on_each_member's_sign": {"agree": 4, "disagree": 0}, "on_each_pair's_order": {"agree": 6, "disagree": 0}, "mean_difference": 0.045, "mean_absolute_difference_as_percent_of_the_mean_size": 0.5, "mean_absolute_difference_in_changes_between_members_as_percent_of_their_mean_size": 10.1}, "B2GP-PLYP-D3(BJ) against ωB97M-V": {"on_each_member's_sign": {"agree": 4, "disagree": 0}, "on_each_pair's_order": {"agree": 6, "disagree": 0}, "mean_difference": 0.0525, "mean_absolute_difference_as_percent_of_the_mean_size": 0.6, "mean_absolute_difference_in_changes_between_members_as_percent_of_their_mean_size": 12.1}, "CCSD(T) against ωB97M-V": {"on_each_member's_sign": {"agree": 4, "disagree": 0}, "on_each_pair's_order": {"agree": 6, "disagree": 0}, "mean_difference": 0.0025, "mean_absolute_difference_as_percent_of_the_mean_size": 0.4, "mean_absolute_difference_in_changes_between_members_as_percent_of_their_mean_size": 12.1}}}, {"quantity": "the threshold at 0 K of dissociative attachment, with the electron on what remains, in eV", "methods_and_checks": ["A threshold is the least energy that an electron has to bring for the parts at rest, with no barrier or resonance calculated, and a negative one means that the step gives out energy. Single points in PySCF, in a triple-zeta basis with diffuse functions (quadruple zeta for CCSD(T)), on ωB97X-D3(BJ) structures, with a shared spin–orbit shift and, unless the value is vertical, zero-point energy. A member may never have been made. Each ion has the lowest form that any start reached. Other isomers weren't searched for, and may lie lower. Thresholds of attachment aren't checked against measurements."], "members": [{"member": "e⁻ + SnCl3I → SnCl3⁻ + I", "ωB97M-V": -1.75, "PBE0-D3(BJ)": -1.58, "r²SCAN-D4": -1.64, "B2GP-PLYP-D3(BJ)": -1.68, "CCSD(T)": -1.7}, {"member": "e⁻ + SnCl2I2 → SnCl2I⁻ + I", "ωB97M-V": -1.73, "PBE0-D3(BJ)": -1.57, "r²SCAN-D4": -1.63, "B2GP-PLYP-D3(BJ)": -1.64, "CCSD(T)": -1.68}, {"member": "e⁻ + SnClI3 → SnClI2⁻ + I", "ωB97M-V": -1.72, "PBE0-D3(BJ)": -1.55, "r²SCAN-D4": -1.62, "B2GP-PLYP-D3(BJ)": -1.61, "CCSD(T)": -1.67}, {"member": "e⁻ + SnI4 → SnI3⁻ + I", "ωB97M-V": -1.71, "PBE0-D3(BJ)": -1.54, "r²SCAN-D4": -1.61, "B2GP-PLYP-D3(BJ)": -1.58, "CCSD(T)": -1.67}], "agreement": {"margin": 0.05, "all methods": {"on_each_member's_sign": {"agree": 4, "disagree": 0}, "on_each_pair's_order": {"agree": 0, "disagree": 0, "too_close_to_tell": 6}}, "PBE0-D3(BJ) against ωB97M-V": {"on_each_member's_sign": {"agree": 4, "disagree": 0}, "on_each_pair's_order": {"agree": 0, "disagree": 0, "too_close_to_tell": 6}, "mean_difference": 0.167, "mean_absolute_difference_as_percent_of_the_mean_size": 9.7, "mean_absolute_difference_in_changes_between_members_as_percent_of_their_mean_size": null}, "r²SCAN-D4 against ωB97M-V": {"on_each_member's_sign": {"agree": 4, "disagree": 0}, "on_each_pair's_order": {"agree": 0, "disagree": 0, "too_close_to_tell": 6}, "mean_difference": 0.102, "mean_absolute_difference_as_percent_of_the_mean_size": 5.9, "mean_absolute_difference_in_changes_between_members_as_percent_of_their_mean_size": null}, "B2GP-PLYP-D3(BJ) against ωB97M-V": {"on_each_member's_sign": {"agree": 4, "disagree": 0}, "on_each_pair's_order": {"agree": 0, "disagree": 0, "too_close_to_tell": 6}, "mean_difference": 0.1, "mean_absolute_difference_as_percent_of_the_mean_size": 5.8, "mean_absolute_difference_in_changes_between_members_as_percent_of_their_mean_size": null}, "CCSD(T) against ωB97M-V": {"on_each_member's_sign": {"agree": 4, "disagree": 0}, "on_each_pair's_order": {"agree": 0, "disagree": 0, "too_close_to_tell": 6}, "mean_difference": 0.0475, "mean_absolute_difference_as_percent_of_the_mean_size": 2.7, "mean_absolute_difference_in_changes_between_members_as_percent_of_their_mean_size": null}}}]}